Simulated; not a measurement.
{"formula": "Yb4Ge3Si", "space_group": "Pmm2", "property": "plasma frequency and Fermi velocity", "method": {"name": "r²SCAN", "program": "The DFT code and BoltzTraP2 26.3.1", "known_error": "In our tests on 28 metals, its plasma frequencies missed the measured ones by 13% in the median and were mostly too high, most of all in the magnets Fe and FeSn, at 1.7 and 2.6 times the measured."}, "notes": ["BoltzTraP2 interpolated the bands from 504 irreducible k-points. The sums over the Fermi surface are at 300 K, without spin–orbit coupling. The plasma frequency is Drude's, unscreened. All electrons are taken to have one mean free path λ, which isn't calculated. Correlations that make electrons heavier are left out.", "The remaining notes are on the crystal's structure and ground state.", "r²SCAN binds trivalent Yb too weakly, by about 0.6 eV for each Yb atom beyond its usual error, and divalent YbCl₂ by 0.4, in our tests against measurement. It also puts Yb's filled 4f levels too high, which narrows the gap of a compound of divalent Yb or closes it."], "caution": "The crystal's structure or ground state is in some doubt; see the notes after the results.", "structure": {"cell": {"a": 3.913, "b": 4.374, "c": 10.597}, "sites": [["Yb", "1a", 0, 0, 0], ["Yb", "1b", 0, 0.5, 0.4996], ["Yb", "1c", 0.5, 0, 0.2745], ["Yb", "1d", 0.5, 0.5, 0.7787], ["Ge", "1a", 0, 0, 0.7176], ["Ge", "1b", 0, 0.5, 0.2134], ["Ge", "1c", 0.5, 0, 0.5576], ["Si", "1d", 0.5, 0.5, 0.0626]], "relaxed_in": "r²SCAN", "starting_structure": "a guess, made by putting other elements into another crystal's structure, and relaxing or resizing it with learned potentials"}, "values": {"plasma_frequency_eV": 2.71, "rms_fermi_velocity_1e5_m_per_s": 2.65, "resistivity_times_mean_free_path_1e-16_ohm_m2": 19.1, "lowest_plasma_frequency_eV": 2.3, "highest_plasma_frequency_eV": 3.32, "resistivity_times_mean_free_path_along_best_axis_1e-16_ohm_m2": 13.3, "resistivity_times_mean_free_path_along_worst_axis_1e-16_ohm_m2": 26.9}, "ground_state": {"method": "r²SCAN", "program": "dft", "energy_above_hull_meV_per_atom": 5, "magnetic_order": "none"}, "notes_on_the_results": {"notes": ["The plasma frequency is 3.32 eV along a, 2.39 along b and 2.30 along c, with a root mean square of 2.71. On their own k-mesh, these sums have 0.91 states per eV and atom at the Fermi level.", "The resistivity times λ is 13.3 × 10⁻¹⁶ Ω m² along a, 22.5 along b and 26.9 along c, with a harmonic mean of 19.1.", "The remaining notes are on the crystal's structure and ground state.", "Spin–orbit coupling takes the ground state's density of states at the Fermi level from 0.93 to 3.49 per eV per atom. So large a change may come from a sharp peak, and is then unreliable."]}, "run_times": {"this_property": ["r²SCAN single point with band energies (8 atoms, 240 k-points, bands at 90 k-points): 15 s on 4 vCPUs (AMD EPYC).", "r²SCAN single point with band energies, 4 runs (8 atoms, 240 k-points): from 13 s (bands at 504 k-points) to 37 s (bands at 210 k-points) on 16 vCPUs, summing to 96 s.", "BoltzTraP2, band interpolation and Boltzmann transport, 3 runs (8 atoms, 32 bands): from 11 s (210 irreducible k-points) to 25 s (504 irreducible k-points) on 4 vCPUs (AMD EPYC), summing to 48 s.", "Together these used 30 vCPU-minutes."]}}